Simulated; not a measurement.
{"formula": "VRh3", "space_group": "P6_3/mmc", "property": "plasma frequency and Fermi velocity", "method": {"name": "r²SCAN", "program": "The DFT code and BoltzTraP2 26.3.1", "known_error": "In our tests on 28 metals, its plasma frequencies missed the measured ones by 13% in the median and were mostly too high, most of all in the magnets Fe and FeSn, at 1.7 and 2.6 times the measured."}, "notes": ["BoltzTraP2 interpolated the bands from 976 irreducible k-points. The sums over the Fermi surface are at 300 K, without spin–orbit coupling. The plasma frequency is Drude's, unscreened. All electrons are taken to have one mean free path λ, which isn't calculated. Correlations that make electrons heavier are left out."], "structure": {"cell": {"a": 5.379, "c": 4.281}, "sites": [["V", "2c", "1/3", "2/3", 0.25], ["Rh", "6h", 0.8324, 0.6648, 0.25]], "relaxed_in": "r²SCAN", "starting_structure": "a calculated one from the Materials Project"}, "values": {"plasma_frequency_eV": 5.08, "rms_fermi_velocity_1e5_m_per_s": 4.83, "resistivity_times_mean_free_path_1e-16_ohm_m2": 9.67, "lowest_plasma_frequency_eV": 4.96, "highest_plasma_frequency_eV": 5.31, "resistivity_times_mean_free_path_along_best_axis_1e-16_ohm_m2": 8.96, "resistivity_times_mean_free_path_along_worst_axis_1e-16_ohm_m2": 10.1}, "ground_state": {"method": "r²SCAN", "program": "dft", "energy_above_hull_meV_per_atom": 0, "magnetic_order": "none"}, "notes_on_the_results": {"notes": ["The plasma frequency is 4.96 eV in the ab plane and 5.31 along c, with a root mean square of 5.08. On their own k-mesh, these sums have 0.57 states per eV and atom at the Fermi level.", "The resistivity times λ is 10.1 × 10⁻¹⁶ Ω m² in the ab plane and 8.96 along c, with a harmonic mean of 9.67."]}, "run_times": {"this_property": ["r²SCAN single point with band energies, 2 runs (8 atoms, 576 k-points): 12 s (bands at 72 k-points) and 13 s (bands at 152 k-points) on 4 vCPUs (AMD EPYC).", "r²SCAN single point with band energies, 5 runs (8 atoms, 576 k-points): from 9 s (bands at 320 k-points) to 16 s (bands at 976 k-points) on 16 vCPUs (AMD EPYC), summing to 64 s.", "BoltzTraP2, band interpolation and Boltzmann transport, 4 runs (8 atoms, 9 bands): from 6 s (72 irreducible k-points) to 16 s (976 irreducible k-points) on 4 vCPUs (AMD EPYC), summing to 39 s.", "Together these used 21 vCPU-minutes."]}}